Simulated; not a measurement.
{"formula": "Cd2ZrF8·6H2O", "space_group": "C2/c", "property": "lattice thermal conductivity", "of": {"temperature_K": 600}, "method": {"name": "the phonons' Boltzmann equation with three-phonon, four-phonon and isotope scattering, and wave-like tunnelling between branches, on forces from r²SCAN+rVV10", "program": "The DFT code, phono3py 4.13 and FourPhonon 1.3, with our own scripts for the force constants", "known_error": "In our tests near 300 K, some in PBEsol, crystals that were too anharmonic for this method or had imaginary modes came out at 0.3 to 4 times the measured value."}, "notes": ["The crystal is taken as perfectly ordered, and any mixing of its elements on one kind of site, as in a solid solution, would usually lower the conductivity, and greatly if their masses differ widely.", "An element's sites are numbered in the order in which the structure lists them.", "Wavevectors q are in the reciprocal axes of the conventional cell.", "The remaining notes are on the crystal's structure and ground state.", "The gap in r²SCAN+rVV10 is typically 20 to 30% too narrow, by our tests."], "caution": "Some of these results are doubtful; see the notes after them.", "structure": {"cell": {"a": 11.388, "b": 8.15, "c": 12.602, "beta": 111.48}, "sites": [["Cd", "8f", 0.1767, 0.1189, 0.213], ["Zr", "4e", 0, 0.7644, 0.25], ["O", "8f", 0.0316, 0.3094, 0.1004], ["O", "8f", 0.1886, 0.2278, 0.3759], ["O", "8f", 0.2019, 0.0232, 0.0545], ["H", "8f", 0.0468, 0.3178, 0.0285], ["H", "8f", 0.0556, 0.4157, 0.1398], ["H", "8f", 0.1098, 0.2459, 0.3894], ["H", "8f", 0.1325, 0.0307, 0.98], ["H", "8f", 0.2253, 0.4169, 0.9507], ["H", "8f", 0.2366, 0.33, 0.4015], ["F", "8f", 0.0092, 0.0311, 0.8567], ["F", "8f", 0.0905, 0.3191, 0.9182], ["F", "8f", 0.1096, 0.4318, 0.7275], ["F", "8f", 0.1876, 0.1479, 0.7868]], "relaxed_in": "r²SCAN+rVV10", "starting_structure": "a calculated one from the Materials Project"}, "values": {"conductivity_W_per_m_K": null}, "ground_state": {"method": "r²SCAN+rVV10", "program": "dft", "energy_above_hull_meV_per_atom": 0, "magnetic_order": "none"}, "notes_on_the_results": {"notes": ["The conductivity isn't settled, since at 600 K the calculated widths of its phonons are on average 24.5% of their frequencies, counting none as over 100%, and we trust this perturbation theory only up to 8%. Without four-phonon scattering, whose calculated rates are unsure once they are so high, the mean width would be 9.8%. The fitted force constants give no imaginary phonon.", "Much of the heat would pass by tunnelling between modes, which this method overestimates in a crystal of weakly bound layers, chains or molecules. The solution itself came to 1.54 W/(m K), as a mean over directions. That and the figures below may be far off, and count as no values. In our tests, crystals that were too anharmonic mostly came out at 0.4 to 0.9 times their measured conductivities, but CuI at 4 times. The force constants were fitted to the forces in 70 randomly displaced supercells, with Born charges found by perturbation theory with r²SCAN.", "By direction, the solution came to 1.84 W/(m K) along a, 1.38 along b and 1.46 along c, and its principal values are 1.38, 1.40 and 1.84. The lowest lies along b. The lowest isn't settled, since much of it is tunnelling between modes, which this method overestimates across weakly bound layers or chains.", "The heat capacity is 3.30 MJ/(m³ K). In displacements as large as classical thermal motion's, the cubic forces are 30% of the harmonic ones. The strongest bonds set that figure, which says little of a loosely held atom. Over all the modes, most of which carry little heat, the phonons' widths are on average 24.5% of their frequencies, and would be 9.8% without four-phonon scattering. Four-phonon collisions make 35% of the scattering of those that carry the heat.", "Half of the heat is carried by phonons below 39 cm⁻¹, and nine tenths below 152, in a spectrum that reaches 3476 and whose widest gap runs from 1690 to 3291. Half is carried by free paths of over 5.2 nm, in modes that hold 0.39% of the heat capacity. Half is carried by phonons that are faster than 2.0 km/s, and half by those that live longer than 2.1 ps. These medians follow whichever modes still carry the heat, so more scattering can raise them.", "By frequency, in steps of 50 cm⁻¹ from zero, the shares of the heat are 69, 17, 4, 2, 2, 2 and 1%, with 4% above 350. By branch, counted from the lowest at each wavevector, the first 6 carry 28, 23, 7, 8, 13 and 1%, and the other 168 together 20%.", "These are the 8 modes with the largest shares of the heat on this mesh of 90 wavevectors, each with its number of equivalent wavevectors, its frequency, speed and lifetime, and their joint share: branch 5 at q = (0, 0, 1/3), ×2, 41 cm⁻¹, 3.9 km/s, 2.5 ps, 5.1%; branch 1 at q = (0, 1/5, 0), ×2, 16 cm⁻¹, 2.0 km/s, 11 ps, 4.6%; branch 5 at q = (0, 1/5, 1/3), ×4, 50 cm⁻¹, 3.1 km/s, 2.2 ps, 4.4%; branch 1 at q = (1/3, 1/5, 0), ×4, 28 cm⁻¹, 2.1 km/s, 3.8 ps, 3.7%; branch 1 at q = (1/3, 0, 0), ×2, 24 cm⁻¹, 2.3 km/s, 5.0 ps, 3.5%; branch 2 at q = (1/3, 0, −1/3), ×2, 26 cm⁻¹, 2.3 km/s, 4.1 ps, 3.2%; branch 1 at q = (0, 1/5, 1/3), ×4, 26 cm⁻¹, 2.0 km/s, 3.6 ps, 3.1%; branch 2 at q = (0, 1/5, 1/3), ×4, 29 cm⁻¹, 2.1 km/s, 3.1 ps, 2.9%. The modes nearest Γ also stand for the longer waves that the mesh misses, so their shares, and those of the lowest frequencies, depend on the mesh. The four-phonon rates are sampled at random, so the lifetime and share of a mode that is scattered mostly that way can be far off.", "It would be 11% higher without four-phonon scattering, the same with one isotope of each element, and the same by relaxation times. Tunnelling between modes gives 84% of it, or 1.3 W/(m K), which is left out of the shares of the heat above. Our own correction for the longest sound waves, which phono3py's mesh samples poorly, gives 4% of the conductivity. In grains of 100 nm, whose walls scatter every phonon, it is 1.52 W/(m K), or 99% as much. That includes 1.3 W/(m K) of tunnelling, which was calculated again with the walls' scattering added to the modes' widths. Of the heat in those grains, tunnelling aside, half is carried below 41 cm⁻¹ and nine tenths below 172, and the lowest three branches carry 57%. Tunnelling isn't calculated again for the mean values without four-phonon scattering and with one isotope of each element, but is held at 1.3 W/(m K).", "By the fitted force constants, the lowest optical mode at Γ is 36 cm⁻¹, moving the atoms mostly along a, with 45% of its kinetic energy on Cd, 27% on F (10% on F1), 14% on Zr and 12% on O; and the lowest mode of the waves that double the cell, at q = (0, 0, 1/2), is 24 cm⁻¹, with 41% of its kinetic energy on Cd, 27% on F, 15% on Zr and 15% on O. Under 40 cm⁻¹ the fit can be off by tens of cm⁻¹, and can hide a weak instability. A mode can be low because its atoms are heavy, so these shares needn't show which atom is held most loosely.", "At 600 K its phonons are strongly damped. Heat then also shifts their frequencies, which is left out, and can change the value by a third or more. The widths and the four-phonon share may be too high, and the conductivity too low, since the crystal has stiff bonds, with phonons up to 3476 cm⁻¹, and where such bonds swing, as in a molecular ion, this method can overstate four-phonon scattering. Hydrogen's zero-point motion is large, and its effect on the force constants is left out. In our test, r²SCAN gave LiH 1.5 times its measured conductivity, and NaH 3 times a pressed pellet's.", "A separate calculation of its harmonic spectrum, by frozen waves, found no imaginary mode at its own wavevectors."]}, "run_times": {"this_property": ["Drawing of randomly displaced supercells: 9 s on 4 vCPUs (AMD EPYC).", "r²SCAN+rVV10 single point, 74 runs: from 10 s (174 atoms, 2 k-points) to 87 s (290 atoms, 2 k-points) on 16 vCPUs, summing to 38 min.", "r²SCAN DFPT permittivity and Born charges with their ground state (58 atoms, 24 k-points, further k-points of its own for the field's response): 61 s on 16 vCPUs (Intel Xeon).", "phono3py and FourPhonon, phonon Boltzmann transport with three-phonon scattering and randomly sampled four-phonon processes, after a fit of force constants to given forces (58 atoms, 90 three-phonon q-points): 30 min on 32 vCPUs (AMD EPYC).", "Together these used 26 vCPU-hours."]}}